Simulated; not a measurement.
{"formula": "Na2Mg3F8", "space_group": "C2/m", "property": "Bader charges", "method": {"name": "r²SCAN, with Bader's analysis of the density", "program": "our DFT code", "known_error": "In our tests on over 100 crystals, our DFT code's and VASP's mean charges of an element differed by 0.01 e in the median, and by about 0.3 e at most, in perchlorates, where our DFT code's match a calculation with all the electrons."}, "notes": ["A Bader charge is not an oxidation state: in a salt it's usually smaller, and in an alloy it also counts how the atoms share the space.", "Our own script averages the atoms' charges, and gives any maximum of the density on a bond between two like atoms of a non-metal or metalloid to those atoms.", "The remaining notes are on the crystal's structure and ground state.", "The gap of a halide in r²SCAN is typically 25 to 35% too narrow, by our tests."], "structure": {"cell": {"a": 10.961, "b": 6.09, "c": 5.143, "beta": 110.08}, "sites": [["Na", "4i", 0.2782, 0, 0.8451], ["Mg", "2a", 0, 0, 0], ["Mg", "4h", 0, 0.2611, 0.5], ["F", "4i", 0.0982, 0, 0.41], ["F", "4i", 0.3945, 0, 0.5613], ["F", "8j", 0.1055, 0.2215, 0.8934]], "relaxed_in": "r²SCAN", "starting_structure": "a calculated one from the Alexandria database"}, "values": {"mean_charges_e": {"Na": 0.91, "Mg": 1.79, "F": -0.9}, "mean_basin_volumes_Å3": {"Na": 8.6, "Mg": 4.5, "F": 16.2}}, "ground_state": {"method": "r²SCAN", "program": "our DFT code", "energy_above_hull_meV_per_atom": 40, "magnetic_order": "none"}, "run_times": {"this_property": ["Our DFT code, r²SCAN single point with Bader charges (13 atoms, 245 k-points): 17 s on 4 vCPUs (Intel Xeon)."]}}